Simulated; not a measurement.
{"formula": "Bi3GaTe6", "space_group": "Cmc2_1", "property": "relaxed structure and formation energy", "method": {"name": "r²SCAN+rVV10", "program": "dft"}, "notes": ["The values with spin–orbit coupling rest on a further run, with no atom moved. All the others leave it out. In our tests on four compounds of Pb, formation energies lay 0.12 eV per atom below measured enthalpies on average without the coupling, and 0.03 below with it.", "The hull is built from a list of measured and predicted phases of these elements, in the same method. Most of those were relaxed by a learned potential and then loosely by DFT, which in a few left the potential's cell as it was.", "Without spin–orbit coupling, which lowers free atoms of Tl, Pb, Bi and Po, the cohesive energy is too high.", "A label such as Bi1 counts that element's sites, in the structure's order.", "The formation energy is relative to rhombohedral Bi, α-Ga and trigonal Te.", "Our list of phases has no other structure of this formula, so none was compared.", "Its band edges weren't searched for again with spin–orbit coupling, so its gap with that may be too wide. Its two gaps alone don't show whether spin–orbit coupling has inverted the bands.", "Without spin–orbit coupling, the gap in r²SCAN+rVV10 of a compound of Pb, Bi or Po can be far wider than the real one, as it is in PbTe and Bi₂Te₃.", "With spin–orbit coupling a gap in r²SCAN+rVV10 is usually too narrow, unless the bands are inverted, so it needn't be nearer the real one than the gap without."], "caution": "Some of these results are doubtful; see the notes after them.", "values": {"formation_energy_eV_per_atom": -0.188, "energy_above_hull_meV_per_atom": 108, "cohesive_energy_eV_per_atom": 2.76, "band_gap_eV": 0.49, "gap_is_direct": false, "least_direct_gap_eV": 0.76, "density_g_per_cm3": 7.13, "volume_Å3_per_atom": 34.07, "magnetic_order": "none", "formation_energy_with_spin_orbit_eV_per_atom": -0.125, "band_gap_with_spin_orbit_eV": 0.22, "least_direct_gap_with_spin_orbit_eV": 0.4, "dimensions_of_bonding": 3, "is_polar": true, "nearest_neighbours_Å": {"Ga–Te": 2.58, "Bi–Te": 3.11}, "neighbours": {"Bi1": "7 Te (6 at 3.14 to 3.17 and 1 at 3.74 Å)", "Bi2": "7 Te at 3.11 to 3.46 Å", "Ga": "4 Te (1 at 2.58, 1 at 2.63 and 2 at 2.65 Å) [GaTe₄ tetrahedron, angles 100 to 125°]", "Te1": "1 Ga at 2.58 Å and 3 Bi (2 at 3.20 and 1 at 3.74 Å)", "Te2": "1 Ga at 2.63 Å and 4 Bi (2 at 3.27 and 2 at 3.46 Å)", "Te3": "4 Bi at 3.13 to 3.17 Å", "Te4": "1 Ga at 2.65 Å and 3 Bi (1 at 3.11, 1 at 3.17 and 1 at 3.28 Å)"}, "lowest_mixture_of_other_formulas": [{"formula": "Bi2Te3", "space_group": "R-3m", "share_of_atoms": 0.75, "formation_energy_eV_per_atom": -0.268, "structure_is_from": "the Materials Project"}, {"formula": "Ga2Te3", "space_group": "Cc", "share_of_atoms": 0.25, "formation_energy_eV_per_atom": -0.382, "structure_is_from": "the Materials Project"}], "energy_above_that_mixture_meV_per_atom": 108}, "structure": {"cell": {"a": 12.314, "b": 15.236, "c": 7.264}, "sites": [["Bi", "4a", 0, 0.0866, 0], ["Bi", "8b", 0.1815, 0.3962, 0.1365], ["Ga", "4a", 0, 0.3033, 0.6771], ["Te", "4a", 0, 0.2762, 0.3264], ["Te", "4a", 0, 0.4586, 0.8352], ["Te", "8b", 0.1675, 0.0411, 0.3157], ["Te", "8b", 0.1652, 0.2297, 0.8521]], "relaxed_in": "r²SCAN+rVV10", "before_relaxation": {"source": "a guess, made by putting other elements into a known structure and scaling its cell", "space_group": "Cmc2_1", "cell": {"a": 12.468, "b": 15.524, "c": 7.391}, "sites": [["Bi", "4a", 0, 0.1019, 0], ["Bi", "8b", 0.1858, 0.3937, 0.0592], ["Ga", "4a", 0, 0.3032, 0.611], ["Te", "4a", 0, 0.2825, 0.2689], ["Te", "4a", 0, 0.4545, 0.7577], ["Te", "8b", 0.1606, 0.0238, 0.2836], ["Te", "8b", 0.1626, 0.2351, 0.7788]]}}, "notes_on_the_results": {"notes": ["DFT reaches this structure both by itself and after a learned potential has taken the relaxation's first steps. No distortion of lower symmetry was looked for, except any that an order of spins or orbitals brings, so the crystal may be unstable against one.", "With a gap as narrow as this crystal's, r²SCAN+rVV10 can put the wrong valley lowest, as it does in Ge.", "The crystal's relaxation moved far from the starting structure.", "Through its 7 Te, Bi1 shares edges with 8 Bi and 1 Ga, and corners with 2 Bi and 1 Ga. Through its 7 Te, Bi2 shares a face with 1 Bi, edges with 5 Bi and 1 Ga, and corners with 5 Bi and 3 Ga. Through its 4 Te, Ga shares edges with 3 Bi, and corners with 7 Bi.", "No moments survive from a start with parallel spins.", "The band gap is indirect, from a point near k = (0, 0.77, 0) to a point near k = (0, 0, 0.43). The least direct gap lies at the zone-boundary point k = (0, 1, 0). Here k is in the reciprocal axes of the conventional cell."], "on_the_method": {"known_error": "On compounds with a large volume per atom in our tests, it missed measured formation enthalpies by 0.06 eV per atom and volumes by 1.7% on average. Its competing phases and elements may have used any of our builds. Put on one zero, their energies agreed within 0.13 meV per atom in nine of ten, but about one magnetic run in fifty ended in another state."}}, "run_times": {"relaxation_and_ground_state": ["The learned potential PET-MAD, first guess at the structure, which DFT may not use (20 atoms): 19 s on 4 vCPUs (AMD EPYC).", "r²SCAN+rVV10 single point, 3 runs (20 atoms): from 17 s (54 k-points) to 18 s (3×3×3 k-mesh, spin-polarised) on 16 vCPUs (AMD EPYC), summing to 53 s.", "r²SCAN+rVV10 single point (20 atoms, 16 k-points): 18 s on 4 vCPUs (AMD EPYC).", "r²SCAN+rVV10 relaxation, 2 runs (20 atoms): 27 s (3×3×3 k-mesh, 7 steps) and 50 s (32 k-points, 10 steps) on 16 vCPUs (AMD EPYC).", "r²SCAN+rVV10 single point with band energies, 4 runs (20 atoms, 48 k-points): from 16 s (bands at 6 k-points) to 46 s (bands at 58 k-points) on 16 vCPUs (AMD EPYC), summing to 1.9 min.", "r²SCAN+rVV10+SOC single point with band energies (20 atoms, 16 k-points, bands at 11 k-points): 61 s on 16 vCPUs (AMD EPYC).", "Together these used 84 vCPU-minutes."]}}